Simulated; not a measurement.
{"formula": "YHBrCl", "space_group": "R3m", "property": "orbital make-up of the electronic states", "method": {"name": "r²SCAN+rVV10, with Löwdin's projections of the states", "program": "our DFT code", "known_error": "In our tests on 61 crystals, our DFT code and VASP agreed within 0.05 eV on a centre and 1 point on a share nine times in ten, but another choice of orbitals often changes a share by 10 to 60% of itself, and typically moves a centre by 0.1 eV, or by 0.3 for an early metal's d and 0.7 for a metal's p."}, "notes": ["Our DFT code projects the states on free atoms' orbitals, made orthogonal by Löwdin's method, and our own script averages over energy, so counts and shares are approximate.", "A shell's centre is the mean energy of the middle 80% of its filled states, over all its element's atoms, and its marks are the means around their 10% and 90% points. Its count includes its share of the bonds, so a formally empty shell has one too.", "Energies are from the valence-band top, and states are counted down to −12 eV, or −17 for Y 4d, Br 4p and Cl 3p. A shell may have gaps between its marks, so its centre is a mean and needn't be a level. Weight in a distant band can pull a mark far out, and the centre too.", "The shares of the highest filled and the lowest empty state are means over any states that are degenerate with them. Those within 0.3 eV can differ, since a flatter band nearby can outweigh that state.", "The rest of the states lies in shells that aren't named, such as most elements' outer s, or in no orbital, as between the atoms. Most metals' empty p shells aren't projected on, so their neighbours' counts and shares take in part of that weight.", "The d shell of Y is wide enough to take in part of the neighbours' states, so its weight in the filled states can be too high.", "These states are calculated without spin–orbit coupling, which would split Br 4p.", "The remaining notes are on the crystal's structure and ground state.", "The gap of a halide in r²SCAN+rVV10 is typically 25 to 35% too narrow, by our tests."], "values": {"filled_shells": {"Y 4d": {"electrons_per_atom": 1.8, "centre_eV": null, "lower_mark_eV": null, "upper_mark_eV": -0.8}, "H 1s": {"electrons_per_atom": 1.2, "centre_eV": -2.1, "lower_mark_eV": -4.1, "upper_mark_eV": -0.5}, "Br 4p": {"electrons_per_atom": 5.3, "centre_eV": -1.82, "lower_mark_eV": -3.3, "upper_mark_eV": -0.8}, "Cl 3p": {"electrons_per_atom": 5.4, "centre_eV": -2.61, "lower_mark_eV": -3.8, "upper_mark_eV": -1.4}}, "shares_within_0.3_eV_of_the_valence_band_top_percent": {"Br 4p": 42, "H 1s": 28, "Cl 3p": 17, "Y 4d": 11, "the rest": 2}, "shares_within_0.3_eV_of_the_conduction_band_bottom_percent": {"Y 4d": 77, "Br 4p": 8, "Cl 3p": 6, "H 1s": 1, "the rest": 8}, "shares_of_the_highest_filled_state_percent": {"H 1s": 35, "Br 4p": 34, "Cl 3p": 22, "Y 4d": 5, "the rest": 3}, "shares_of_the_lowest_empty_state_percent": {"Y 4d": 73, "Br 4p": 8, "Cl 3p": 7, "H 1s": 1, "the rest": 12}}, "structure": {"cell": {"a": 3.773, "c": 20.257}, "sites": [["Y", "3a", 0, 0, 0], ["H", "3a", 0, 0, 0.3343], ["Br", "3a", 0, 0, 0.762], ["Cl", "3a", 0, 0, 0.5813]], "relaxed_in": "r²SCAN+rVV10", "starting_structure": "a calculated one from the Alexandria database"}, "ground_state": {"method": "r²SCAN+rVV10", "program": "our DFT code", "energy_above_hull_meV_per_atom": 2, "magnetic_order": "none"}, "notes_on_the_results": {"notes": ["Part of Y 4d lies far down, among the s bands, which pull its lower mark down to −10.4 eV, and can pull its centre too, which comes out at −2.70 eV, so neither is given as a value."]}, "run_times": {"this_property": ["Our DFT code, r²SCAN+rVV10 single point with density of states (4 atoms, 8×8×8 k-mesh, 17×17×17 k-mesh for the density of states): 8 s on 16 vCPUs (AMD EPYC)."]}}